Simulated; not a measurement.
{"formula": "C2H7CeO8S", "space_group": "P-1", "property": "electronic permittivity and Born charges", "method": {"name": "HSE06 perturbation theory, with the ions held, on the structure from r²SCAN+rVV10, in its magnetic order", "program": "dft", "known_error": "In our tests of HSE06 on 15 magnetic insulators, beside four in which it gave no value or didn't finish, the electronic permittivity was typically 6% from the measured one, and no crystal's mean error was much over 10%, except in two compounds of Eu, whose values were 20 and 51% too high, but no tested crystal was molecular or hydrogen-bonded or was made of layers or chains."}, "notes": ["The indices and the reflectance, at normal incidence, hold well below the gap and above the vibrations, and the polarisability is by Clausius and Mossotti's relation. A single permittivity is a mean over directions, and the single index and the reflectance follow from the mean electronic permittivity. The principal indices are listed lowest first, and the birefringence is their spread.", "Tensors have x along a and y in the plane of a and b, and a Born tensor is that of the atom at its site's listed position, with a row for each direction of the field. An element's sites are numbered in the structure's order.", "The structure's stability wasn't tested in HSE06.", "The remaining notes are on the crystal's structure and ground state.", "r²SCAN leaves the 4f electron of trivalent Ce at the Fermi level, which can make an insulator a metal. A partly filled 4f shell has several states in r²SCAN, and a calculation can end in one that is up to 0.1 eV per atom above the lowest.", "r²SCAN+rVV10 can choose the wrong magnetic order, or give one to a crystal that really has none."], "caution": "Some of these results are doubtful; see the notes after them.", "values": {"electronic_permittivity": 2.63, "refractive_index": 1.62, "principal_refractive_indices": [1.577, 1.638, 1.65], "birefringence": 0.073, "reflectance_below_the_gap": 0.056, "electronic_polarisability_Å3_per_formula_unit": 15.2, "electronic_permittivity_tensor": [[2.68, -0.01, 0.09], [-0.01, 2.68, 0.02], [0.09, 0.02, 2.53]], "born_charges_e": [{"site": "Ce", "mean": 4.23, "tensor": [[4.51, -0.06, -0.12], [-0.08, 4.24, -0.01], [0.21, 0.01, 3.93]]}, {"site": "H1", "mean": 0.61, "tensor": [[0.4, 0.19, 0.07], [0.2, 0.93, 0.44], [0.05, 0.32, 0.49]]}, {"site": "H2", "mean": 0.66, "tensor": [[0.73, -0.02, 0.43], [-0.01, 0.25, 0], [0.61, 0, 1.0]]}, {"site": "H3", "mean": 0.6, "tensor": [[0.71, -0.1, -0.25], [-0.08, 0.42, -0.01], [-0.37, 0, 0.67]]}, {"site": "H4", "mean": 0.58, "tensor": [[0.97, 0.16, -0.03], [0.1, 0.39, -0.02], [-0.12, -0.07, 0.38]]}, {"site": "H5", "mean": 0.11, "tensor": [[0.15, -0.07, -0.05], [-0.05, 0.11, 0.03], [-0.02, 0.05, 0.07]]}, {"site": "H6", "mean": 0.17, "tensor": [[0.23, -0.08, -0.03], [-0.05, 0.2, -0.07], [0, -0.08, 0.07]]}, {"site": "H7", "mean": 0.1, "tensor": [[0.1, 0.03, -0.05], [0.04, 0.11, -0.07], [-0.02, -0.09, 0.09]]}, {"site": "C1", "mean": 1.85, "tensor": [[1.51, -0.3, 0.89], [-0.27, 3.05, -0.01], [0.81, 0.06, 1.0]]}, {"site": "C2", "mean": -0.32, "tensor": [[-0.55, 0.01, -0.18], [-0.07, -0.16, -0.04], [-0.28, 0.02, -0.24]]}, {"site": "O1", "mean": -1.25, "tensor": [[-1.09, -0.1, -0.07], [-0.13, -1.22, 0.01], [-0.09, 0.07, -1.45]]}, {"site": "O2", "mean": -1.66, "tensor": [[-2.53, 0.79, 0.21], [0.67, -1.37, -0.04], [0.26, -0.04, -1.07]]}, {"site": "O3", "mean": -1.66, "tensor": [[-1.05, 0.15, -0.36], [-0.25, -3.0, -0.31], [-0.39, -0.07, -0.92]]}, {"site": "O4", "mean": -1.65, "tensor": [[-1.56, 0.44, -0.52], [0.88, -2.33, 0.26], [-0.5, -0.02, -1.07]]}, {"site": "O5", "mean": -1.71, "tensor": [[-1.19, -0.3, 0.34], [-0.35, -2.11, 0.53], [0.31, 0.53, -1.82]]}, {"site": "O6", "mean": -1.16, "tensor": [[-1.23, -0.09, 0], [-0.04, -0.9, -0.11], [0.17, -0.11, -1.36]]}, {"site": "O7", "mean": -1.56, "tensor": [[-1.5, 0.02, 0.1], [0.03, -0.95, -0.19], [0.14, -0.23, -2.23]]}, {"site": "O8", "mean": -1.73, "tensor": [[-2.68, -0.77, -0.66], [-0.66, -1.37, -0.28], [-0.53, -0.31, -1.15]]}, {"site": "S", "mean": 3.8, "tensor": [[4.07, 0.08, 0.28], [0.12, 3.72, -0.12], [-0.25, -0.03, 3.62]]}]}, "structure": {"cell": {"a": 6.809, "b": 6.959, "c": 8.677, "alpha": 111.6, "beta": 89.48, "gamma": 107.33}, "sites": [["Ce", "2i", 0.1216, 0.3542, 0.1343], ["H", "2i", 0.0724, 0.9805, 0.7046], ["H", "2i", 0.1117, 0.1992, 0.43], ["H", "2i", 0.1803, 0.6927, 0.5103], ["H", "2i", 0.4042, 0.6893, 0.4542], ["H", "2i", 0.437, 0.958, 0.3378], ["H", "2i", 0.4211, 0.0571, 0.8339], ["H", "2i", 0.5001, 0.1769, 0.2633], ["C", "2i", 0.2643, 0.886, 0.1116], ["C", "2i", 0.4566, 0.0021, 0.2292], ["O", "2i", -0.0004, 0.1769, 0.3475], ["O", "2i", 0.1617, 0.5207, 0.7298], ["O", "2i", 0.1762, 0.6847, 0.0767], ["O", "2i", 0.1869, 0.9833, 0.0418], ["O", "2i", 0.2059, 0.2576, 0.8375], ["O", "2i", 0.2561, 0.635, 0.4175], ["O", "2i", 0.3168, 0.2504, 0.5709], ["O", "2i", 0.4966, 0.4553, 0.1739], ["S", "2i", 0.2972, 0.3945, 0.7407]], "relaxed_in": "r²SCAN+rVV10", "starting_structure": "a measured one from the Crystallography Open Database"}, "ground_state": {"method": "r²SCAN+rVV10", "program": "dft", "energy_above_hull_meV_per_atom": 34, "magnetic_order": "ferromagnetic", "kind_of_order_is_decided_in_this_method": false}, "notes_on_the_results": {"notes": ["Light that passes straight through the layers has indices of 1.633 and 1.639, which differ by 0.006.", "Where the gap without exact exchange is narrow or closed, as it is here, HSE06's electronic permittivity can be far off.", "The remaining notes are on the crystal's structure and ground state.", "The magnetic order is undecided, since the lowest states are too close to rank with confidence.", "The magnetic order is in doubt, since the runs that ranked the orders may have filled the orbitals differently.", "Beside the open 4f shell of trivalent Ce, the gap in r²SCAN+rVV10 usually opens at the 4f levels, and one of this size was typically a third of HSE06's in our tests."]}, "run_times": {"this_property": ["HSE06 single point (38 atoms, 24 k-points, spin-polarised): 17 min on 16 vCPUs (AMD EPYC).", "HSE06 DFPT permittivity and Born charges with their ground state (38 atoms, 24 k-points, spin-polarised): 77 min on 32 vCPUs (Intel Xeon).", "Together these used 46 vCPU-hours."]}}